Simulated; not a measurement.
{"material": "amorphous Zr₄₅Ti₂₇Ta₂₁Lu₇ oxide", "nominal_atomic_percent": {"Lu": 2.28, "O": 67.43, "Ta": 6.84, "Ti": 8.79, "Zr": 14.66}, "how_its_cells_were_made": "The learned potential PET-MAD-S 1.6 cooled 6 melts of about 102 atoms (starting temperature 3600 to 4000 K) at 78 to 89 K/ps, with its pressure corrected to DFT's, to 45% of their starting temperature, and then to 300 K in a few ps. VASP, in r²SCAN+rVV10 without spin, then relaxed each glass's atoms and volume at 0 K. Springs kept the hot anions from pairing. So fast a quench leaves more disorder than a real glass has, and the composition may really crystallise or unmix.", "cell": "Number 1 of 6. One cell's values scatter about the glass's.", "atoms_in_the_cell": {"Lu": 3, "O": 70, "Ta": 7, "Ti": 9, "Zr": 15}, "structure": {"method": "A learned potential's quench, last relaxed in r²SCAN+rVV10 by our DFT code.", "cubic_cell_side_angstrom": 10.855, "positions_angstrom": {"Lu": [[6.08, 9.97, 2.86], [4.84, 9.63, 5.91], [5.55, 4.01, 9.74]], "O": [[9.88, 8.62, 3.91], [0.96, 7.69, 9.22], [5.06, 0.37, 4.58], [7.98, 1.72, 7.21], [1.64, 7.81, 3.59], [5.82, 2.85, 7.73], [4.25, 8.79, 3.93], [2.58, 2.32, 4.88], [0.61, 10.66, 6.6], [0.24, 2.59, 0.85], [7.6, 3.95, 0.05], [10.14, 1.75, 8.71], [6.61, 8.22, 9.37], [5.36, 10.74, 7.74], [0.9, 2.6, 6.72], [6.4, 4.39, 2.61], [6.99, 9.07, 4.72], [8.12, 7.43, 6.83], [3.08, 9.77, 7.12], [7.87, 6.91, 3.11], [7.23, 4.93, 8.49], [6.15, 5.24, 5.91], [9.7, 1.01, 5.54], [9.23, 6.79, 8.95], [4.1, 5.1, 8.32], [10.68, 0.55, 3.21], [0.32, 7.83, 0.96], [9.86, 4.31, 9.95], [0.37, 3.12, 4.04], [1.75, 10.08, 9.36], [4.06, 3.25, 0.28], [1.56, 10.01, 1.32], [5.5, 6.35, 3.7], [6.35, 10.65, 0.79], [9.17, 8.83, 10.7], [1.83, 4.79, 2.5], [6.1, 2.98, 4.78], [9.19, 6.02, 5.08], [5.55, 1.83, 2.23], [8.41, 1.71, 1.24], [4.34, 9.99, 10.32], [7.91, 10.77, 9.18], [3.57, 1.37, 9.44], [4.08, 10.6, 2.08], [0.69, 5.32, 7.81], [2.44, 1.74, 1.77], [8.32, 9.59, 2.21], [5.83, 8.05, 1.67], [2.66, 7.05, 7.06], [3.54, 5.07, 5.32], [10.28, 9.64, 8.55], [10.48, 6.26, 2.8], [9.39, 4.14, 7.17], [8.5, 3.54, 4.65], [3.64, 7.39, 9.45], [8.1, 6.43, 0.71], [3.87, 3.67, 3.31], [8.53, 9.98, 6.71], [3.02, 7.75, 1.51], [0.76, 5.38, 4.91], [2.24, 10.73, 4.01], [5.53, 5.91, 0.22], [0.13, 7.72, 6.28], [5.38, 7.6, 6.41], [6.18, 1.85, 10.07], [7.57, 0.71, 3.72], [1.9, 5.64, 0.23], [9.14, 3.99, 2.25], [1.67, 3.65, 9.46], [10.44, 0.1, 0.25]], "Ta": [[6.44, 6.24, 1.9], [2.85, 9.27, 2.84], [2.15, 4.12, 4.27], [6.56, 1.15, 8.36], [4.24, 6.14, 6.78], [0.19, 3.36, 8.21], [9.93, 4.55, 3.92]], "Ti": [[1.56, 6.68, 1.74], [9.3, 3.2, 0.58], [0.7, 0.78, 1.65], [8.33, 5.38, 9.88], [3.48, 10.6, 8.85], [9.74, 0.4, 7.4], [5.28, 4.51, 4.19], [0.36, 9.32, 10.47], [0.13, 7.31, 4.46]], "Zr": [[8.32, 8.67, 8.5], [3.91, 1.46, 3.5], [7.37, 3.63, 6.61], [7.13, 7.09, 5.1], [0.84, 1.14, 5.04], [8.79, 10.29, 4.56], [4.67, 1.06, 0.43], [1.29, 8.93, 7.57], [5.06, 8.03, 10.56], [9.83, 6.16, 7.11], [9.23, 7.81, 1.78], [7.36, 2.55, 2.99], [2.14, 3.54, 0.62], [2.15, 6.04, 9.1], [8.28, 10.66, 0.41]]}}, "density": {"method": "The volume that VASP's r²SCAN+rVV10 gave after the learned potential's quench.", "known_error": "It was 4% from the measured density (root mean square) in 45 oxide glasses and dense films.", "g_per_cm3": 6.12}, "thermal_conductivity": {"method": "Calculated by the harmonic theory of Allen and Feldman, in r²SCAN+rVV10 without spin, by our plane-wave PAW DFT code. That relaxed the cell's atoms again at its volume, to 0.003 eV/Å, and found its force constants by perturbation theory, at 500 eV and Γ. They were interpolated to 4×4×4 wavevectors, with the long-ranged forces of the Born charges. A mode's diffusivity sums its couplings to the others by the heat flux, and we gave that sum's delta function a Gaussian's standard deviation of 1.1 meV, which is four spacings of the lower half of the modes. The modes have Bose–Einstein statistics, and the structure is frozen at every temperature. Anharmonicity, the long free paths of sound waves, any electrons' heat and a film's interfaces are left out.", "known_error": "It usually reads low, and it failed its check on films. For about 55 bulk oxide glasses at room temperature, it gave a median 0.8 of the measured value, and 0.65 to 1.1 for eight in ten. About a quarter of those were measured as diffusivities, which we multiplied by our own heat capacities. For 19 oxide and nitride films the median was 0.8 too, but that range was 0.5 to 1.6, and it predicted the changes between one laboratory's films no better than assuming none. In–Zn and In–Ga–Zn oxides read 0.45 to 0.75, and no oxide of Hf or Zr could be checked. Other temperatures are nearly unchecked, and the cold values can be much lower still, as Si₃N₄'s was at 100 K.", "at_300_k_w_per_m_k": 0.926, "along_x_y_and_z_at_300_k_w_per_m_k": [0.917, 0.942, 0.92], "by_temperature_w_per_m_k": {"100 K": 0.425, "150 K": 0.612, "200 K": 0.752, "250 K": 0.853, "300 K": 0.926, "400 K": 1.02, "500 K": 1.07, "600 K": 1.1}}, "dielectric_response": {"method": "Perturbation theory in r²SCAN+rVV10 by our DFT code, on a shifted 2×2×2 mesh, with the ions' part from the harmonic modes at Γ. One soft mode can dominate that part in a cell.", "known_error": "These weren't themselves checked against measurements. In 356 oxide cells both constants were a median 2% above those of a method in VASP, whose static constant erred by about 25% against measured oxides. That one was 1.6 to 1.8 times too high for five of nine films with much La or Zr, and only 0.4 to 0.6 of the four highest measured constants, those of Nb₂O₅, SrTa₂O₆, LaLuO₃ and a bismuth borate.", "electronic_dielectric_constant": 4.78, "static_dielectric_constant": 22.8, "mean_born_charges_e": {"Lu": 4.13, "O": -2.52, "Ta": 5.82, "Ti": 4.75, "Zr": 5.38}}, "run_times": ["r²SCAN+rVV10 relaxation, perturbation theory with a field and Allen–Feldman sums in our DFT code (104 atoms): 703 s on 16 vCPUs (AMD EPYC)."]}